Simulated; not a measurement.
{"series": "Responses to fields and strains: HfO2 with 2n La on cation sites and n anion vacancies, in a cell of 32 formula units, as a (001) film at +2% strain", "what_changes": "the number n", "about": "These values are gathered from the members' own records, and the series may have further members that aren't given here. A pair of members is compared in the methods that have both. The methods disagree on it if two put it in opposite orders, each by more than any stated margin, and it's otherwise too close to tell if one is within that margin. Signs are counted likewise. A percentage is null where the mean size is within the margin. Agreement between methods doesn't show that they're right.", "quantities": [{"quantity": "the polar phase's static permittivity normal to the film", "methods_and_checks": ["DFT, for one domain at 0 K, from structures that the learned potential PET-MAD proposed. Each functional has its own relaxations. Against measurements, the static permittivity of stress-free cells in r²SCAN+rVV10 had errors of −31 to +145% (8 values) in HfO2 and its alloys and −11 to +27% (6 values) in ZrO2 and its alloys."], "members": [{"member": "n = 0 (Hf32O64)", "r²SCAN+rVV10": 23.1, "r²SCAN": 24.3, "PBEsol": 24.2, "LDA": 22.4}, {"member": "n = 1 (Hf30La2O63)", "r²SCAN+rVV10": 25.1, "r²SCAN": 27.0, "PBEsol": 26.4, "LDA": 24.1}, {"member": "n = 2 (Hf28La4O62)", "note": "In every method the polar cell lies 29 to 32% of the way from the pure phase to the tetragonal phase, so its piezoelectric constants can be far from an undistorted one's.", "r²SCAN+rVV10": 27.9, "r²SCAN": 30.8, "PBEsol": 30.5, "LDA": 27.6}], "agreement": {"margin": 0.3, "all methods": {"on_each_member's_sign": {"agree": 3, "disagree": 0}, "on_each_pair's_order": {"agree": 3, "disagree": 0}}, "r²SCAN against r²SCAN+rVV10": {"on_each_member's_sign": {"agree": 3, "disagree": 0}, "on_each_pair's_order": {"agree": 3, "disagree": 0}, "mean_difference": 2.0, "mean_absolute_difference_as_percent_of_the_mean_size": 7.9, "mean_absolute_difference_in_changes_between_members_as_percent_of_their_mean_size": 35.4}, "PBEsol against r²SCAN+rVV10": {"on_each_member's_sign": {"agree": 3, "disagree": 0}, "on_each_pair's_order": {"agree": 3, "disagree": 0}, "mean_difference": 1.67, "mean_absolute_difference_as_percent_of_the_mean_size": 6.6, "mean_absolute_difference_in_changes_between_members_as_percent_of_their_mean_size": 31.3}, "LDA against r²SCAN+rVV10": {"on_each_member's_sign": {"agree": 3, "disagree": 0}, "on_each_pair's_order": {"agree": 3, "disagree": 0}, "mean_difference": -0.667, "mean_absolute_difference_as_percent_of_the_mean_size": 2.6, "mean_absolute_difference_in_changes_between_members_as_percent_of_their_mean_size": 14.6}}}, {"quantity": "the polar phase's e33, in C/m²", "methods_and_checks": ["DFT, for one domain at 0 K, from structures that the learned potential PET-MAD proposed. Each functional has its own relaxations. Signs are for an axis along the polarisation, as counted from the fluorite structure. This quantity wasn't checked against measurements in HfO2 or ZrO2."], "members": [{"member": "n = 0 (Hf32O64)", "r²SCAN+rVV10": -2.03, "r²SCAN": -2.03, "PBEsol": -1.98, "LDA": -2.03}, {"member": "n = 1 (Hf30La2O63)", "r²SCAN+rVV10": -2.12, "r²SCAN": -2.29, "PBEsol": -2.06, "LDA": -2.05}, {"member": "n = 2 (Hf28La4O62)", "note": "In every method the polar cell lies 29 to 32% of the way from the pure phase to the tetragonal phase, so its piezoelectric constants can be far from an undistorted one's.", "r²SCAN": -1.35, "PBEsol": -1.17, "LDA": -1.19}]}, {"quantity": "the polar phase's d33 with its plane clamped, in pm/V", "methods_and_checks": ["DFT, for one domain at 0 K, from structures that the learned potential PET-MAD proposed. Each functional has its own relaxations. Signs are for an axis along the polarisation, as counted from the fluorite structure. This quantity wasn't checked against measurements in HfO2 or ZrO2."], "members": [{"member": "n = 0 (Hf32O64)", "r²SCAN+rVV10": -5.47, "r²SCAN": -5.44, "PBEsol": -5.57, "LDA": -5.54}, {"member": "n = 1 (Hf30La2O63)", "note": "Its own record lists a doubt. The polar phase's softest strain has a modulus of 57 GPa in r²SCAN+rVV10, 41 GPa in r²SCAN, 52 GPa in PBEsol and 68 GPa in LDA, so the constants d that involve it are uncertain.", "r²SCAN+rVV10": -6.29, "r²SCAN": -7.03, "PBEsol": -6.4, "LDA": -6.08}, {"member": "n = 2 (Hf28La4O62)", "note": "In every method the polar cell lies 29 to 32% of the way from the pure phase to the tetragonal phase, so its piezoelectric constants can be far from an undistorted one's.", "r²SCAN": -5.09, "PBEsol": -4.29, "LDA": -3.92}]}, {"quantity": "the monoclinic phase's static permittivity normal to the film, with its long axis (when stress-free) in the film's plane and its twofold axis in the film's plane", "methods_and_checks": ["DFT, for one domain at 0 K, from structures that the learned potential PET-MAD proposed. Each functional has its own relaxations. Against measurements, the static permittivity of stress-free cells in r²SCAN+rVV10 had errors of −31 to +145% (8 values) in HfO2 and its alloys and −11 to +27% (6 values) in ZrO2 and its alloys."], "members": [{"member": "n = 0 (Hf32O64)", "r²SCAN+rVV10": 19.7, "r²SCAN": 20.2, "PBEsol": 20.9, "LDA": 20.0}, {"member": "n = 1 (Hf30La2O63)", "r²SCAN+rVV10": 21.9, "r²SCAN": 21.6, "PBEsol": 22.0, "LDA": 20.9}, {"member": "n = 2 (Hf28La4O62)", "r²SCAN+rVV10": 20.7, "r²SCAN": 21.3, "PBEsol": 21.7, "LDA": 20.5}], "agreement": {"margin": 0.2, "all methods": {"on_each_member's_sign": {"agree": 3, "disagree": 0}, "on_each_pair's_order": {"agree": 3, "disagree": 0}}, "r²SCAN against r²SCAN+rVV10": {"on_each_member's_sign": {"agree": 3, "disagree": 0}, "on_each_pair's_order": {"agree": 3, "disagree": 0}, "mean_difference": 0.267, "mean_absolute_difference_as_percent_of_the_mean_size": 2.2, "mean_absolute_difference_in_changes_between_members_as_percent_of_their_mean_size": 40.9}, "PBEsol against r²SCAN+rVV10": {"on_each_member's_sign": {"agree": 3, "disagree": 0}, "on_each_pair's_order": {"agree": 3, "disagree": 0}, "mean_difference": 0.767, "mean_absolute_difference_as_percent_of_the_mean_size": 3.7, "mean_absolute_difference_in_changes_between_members_as_percent_of_their_mean_size": 50.0}, "LDA against r²SCAN+rVV10": {"on_each_member's_sign": {"agree": 3, "disagree": 0}, "on_each_pair's_order": {"agree": 3, "disagree": 0}, "mean_difference": -0.3, "mean_absolute_difference_as_percent_of_the_mean_size": 2.4, "mean_absolute_difference_in_changes_between_members_as_percent_of_their_mean_size": 59.1}}}]}